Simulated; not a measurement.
{"formula": "BiCuW2O8", "space_group": "P-1", "property": "elastic stiffness", "method": {"name": "r²SCAN, from the stresses under strains of about 1% with the atoms relaxed, at 0 K", "program": "dft", "known_error": "In our tests of r²SCAN on semiconductors and insulators without moments, the bulk modulus was typically 6% from the measured one (167 crystals), and the shear modulus 4%, mostly too high (57)."}, "notes": ["The constants are the independent ones, in Voigt's notation, with x along a and y in the plane of a and b.", "The first three moduli are a polycrystal's, as Hill's means of Reuss's and Voigt's bounds, and they give the sound speeds and the Debye temperature. The hydrostatic bulk modulus is a single crystal's, in the limit of zero pressure. The minimum conductivity is Cahill's estimate of what vibrations alone would carry in the same solid fully disordered, at high temperature, and isn't the crystal's.", "An elastically stable crystal can still have unstable vibrations.", "The values leave out spin–orbit coupling.", "The remaining notes are on the crystal's structure and ground state.", "A measured crystal that otherwise matches it is reported with a distortion to a lower symmetry, which the calculated one lacks.", "r²SCAN binds monovalent Cu in oxides too weakly against divalent Cu and the metal, by about 0.1 eV for each Cu atom in our test against measurement. So it makes Cu₂O unstable against CuO and Cu, though the real one is stable.", "r²SCAN puts Cu's and Ag's filled d levels too high, so such a compound's gap is typically 0.8 to 1.5 eV too narrow, and can close.", "With spin–orbit coupling a gap in r²SCAN is usually too narrow, so it needn't be nearer the real one than the gap without."], "values": {"bulk_modulus_GPa": 90.8, "shear_modulus_GPa": 45.3, "young_modulus_GPa": 117, "poisson_ratio": 0.29, "elastically_stable": true, "elastic_constants_GPa": {"C11": 162, "C12": 86.4, "C13": 49.2, "C22": 220, "C23": 77.5, "C33": 109, "C44": 52.0, "C55": 54.3, "C66": 49.5, "C14": 10.8, "C15": 15.4, "C16": -9.0, "C24": 2.2, "C25": 9.9, "C26": -38.6, "C34": 8.5, "C35": -13.9, "C36": -20.3, "C45": -14.1, "C46": 0.1, "C56": 8.9}, "density_g_per_cm3": 7.98, "hydrostatic_bulk_modulus_GPa": 79.7, "bulk_modulus_bounds_GPa": [79.7, 102], "shear_modulus_bounds_GPa": [41.0, 49.7], "universal_anisotropy_index": 1.3, "bulk_over_shear_modulus": 2.0, "young_moduli_along_x_y_z_GPa": [115, 128, 72.1], "linear_compressibilities_along_x_y_z_per_TPa": [3.65, 1.4, 7.5], "longitudinal_sound_speed_km_per_s": 4.35, "transverse_sound_speed_km_per_s": 2.38, "mean_sound_speed_km_per_s": 2.66, "debye_temperature_K": 334, "minimum_lattice_thermal_conductivity_W_per_m_K": 0.9}, "structure": {"cell": {"a": 5.01, "b": 6.052, "c": 6.159, "alpha": 109.44, "beta": 92.07, "gamma": 112.5}, "sites": [["Bi", "1a", 0, 0, 0], ["Cu", "1f", 0.5, 0, 0.5], ["W", "2i", 0.2445, 0.477, 0.6669], ["O", "2i", 0.0032, 0.2539, 0.7758], ["O", "2i", 0.032, 0.6897, 0.6625], ["O", "2i", 0.4608, 0.2968, 0.5225], ["O", "2i", 0.5035, 0.2745, 0.0752]], "relaxed_in": "r²SCAN", "starting_structure": "a calculated one from the Alexandria database"}, "ground_state": {"method": "r²SCAN", "program": "dft", "energy_above_hull_meV_per_atom": 28, "magnetic_order": "none"}, "run_times": {"this_property": ["r²SCAN relaxation in a fixed cell for the elastic constants, 13 runs (12 atoms, 120 k-points): from 12 s to 16 s (both of those: 5 steps) on 16 vCPUs (AMD EPYC), summing to 3.0 min."]}}